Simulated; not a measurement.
{"formula": "MnRu2Zn", "space_group": "P4/mmm", "property": "optical response and colour of a metal", "method": {"name": "r²SCAN", "program": "dft", "known_error": "In our tests on 21 metals, its reflectance near 633 nm missed the measured one by 4 percentage points in the median, but by 19 to 28 in copper, TiN and AuAl₂, and in an earlier test by 38 in VN."}, "notes": ["The spectrum is that of independent particles, without local fields or spin–orbit coupling. The free electrons' damping isn't calculated, but taken as 0.1 eV. The transitions between bands are smeared by 0.1 eV, and their lifetimes, which would smooth peaks and dips, are left out.", "A reflectance is a flat surface's at normal incidence, and the colour is that of its mirror reflection in daylight. They and ε are means over polarisations. The film is free-standing and has that mean ε, and the sunlight is AM1.5G. The sphere is far smaller than the wavelength, and a value for a range is a mean over photon energy.", "These are the figures of the magnetic order that is given, and can change much with that order. The plasma energy and colour can be far off if the moments are false.", "The lowest plasmon is taken as the first energy at which ε₁ rises through zero with an ε₂ under 2, or under 5 if that zero is sharp. The strongest peak of energy loss can lie far higher. Over 8 eV ε₁ often grazes zero, so the plasmon can be many eV wide, and another zero could have counted. Its energy hasn't been tested against measurement.", "The remaining notes are on the crystal's structure and ground state.", "r²SCAN can give a metal moments that are too large, or that the real one lacks, and can choose the wrong order."], "structure": {"cell": {"a": 2.966, "c": 6.039}, "sites": [["Mn", "1a", 0, 0, 0], ["Ru", "2h", 0.5, 0.5, 0.2432], ["Zn", "1b", 0, 0, 0.5]], "relaxed_in": "r²SCAN", "starting_structure": "a calculated one from the Alexandria database"}, "values": {"unscreened_plasma_energy_of_free_electrons_eV": 4.76, "least_unscreened_plasma_energy_over_polarisations_eV": 2.63, "polarisation_of_plasmon_and_onset": "across c", "lowest_plasmon_eV": 17.78, "interband_onset_eV": null, "reflectance_percent": {"450 nm": 58, "550 nm": 59, "633 nm": 63, "650 nm": 65}, "permittivity_at_633_nm": {"ε1": -7.3, "ε2": 26}, "interband_ε2": {"0.5 eV": 52, "0.75 eV": 58, "1 eV": 50, "1.25 eV": 53, "1.5 eV": 41, "2 eV": 25, "3 eV": 19, "5 eV": 7.8}, "plasmonic_quality_−ε1/ε2_at_633_nm": 0.28, "colour_CIELAB": {"L*": 82, "a*": 2, "b*": 1, "C*": 2}, "sunlight_absorbed_by_an_opaque_piece_percent": 35, "daylight_through_a_10_nm_film_percent": 17, "width_of_hyperbolic_range_eV": 0.0, "absorption_of_a_small_sphere_in_water_um2_per_um3": {"400 to 700 nm": 12, "700 to 1350 nm": 3.2}, "mean_interband_ε2_from_800_to_2500_nm": 52}, "ground_state": {"method": "r²SCAN", "program": "dft", "energy_above_hull_meV_per_atom": 49, "magnetic_order": "antiferromagnetic"}, "notes_on_the_results": {"notes": ["The free electrons' plasma energy is 4.76 eV (5.5 across c and 2.6 along c). The plasmon is given for light polarised across c, where the crystal conducts best. That polarisation's ε₁ first rises through zero at 8.99 eV, but with an ε₂ of 3.4 that is too damped to count as a plasmon. With such a loss a zero counts only if its width is under a fifth of its energy, and this one's width is 6.23 eV. The lowest zero that is sharp, or has little loss, is the plasmon at 17.78 eV.", "Up to 8 eV, the mean ε₂ of the transitions between bands has a local peak of 58 at 0.8 eV. For light polarised across c, the ε₂ of the transitions between bands is already over 1 at 0.3 eV, the lowest energy that is looked at, so no onset is given. A clear window, in which it stays under 1 just above the plasmon, is looked for only where the plasmon lies under 5 eV.", "At 633 nm, depending on the polarisation, it reflects 62% across c and 66% along c, a contrast of 4 points.", "The absorption of a small sphere of it in water has no strong, clear peak between 0.5 and 5 eV, but rises to 59 μm² per μm³ by 5 eV. The sphere's plasmon needs ε₁ near −3.5 and a small ε₂.", "From 0.3 eV, the lowest energy that is looked at, to 1.48 eV, ε₁ is negative for one polarisation and positive for another. But to count as hyperbolic it has to be larger in size than ε₂ in both, and no such range is 0.05 eV wide. Within that stretch it comes nearest at 0.44 eV, where ε is −101 + 82i across c and 52 + 69i along c."]}, "run_times": {"this_property": ["r²SCAN single point with independent-particle optics (8 atoms, 864 k-points, 432-point k-mesh for the optics, 124 bands, k·p interpolation between the k-points, spin-polarised): 2.9 min on 4 vCPUs (AMD EPYC)."]}}